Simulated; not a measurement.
{"series": "Ions by the loss of X from GaBrX2, in the gas", "what_changes": "the ligand X", "about": "These values are gathered from the members' own records, and the series may have further members that aren't given here. A pair of members is compared in the methods that have both. The methods disagree on it if two put it in opposite orders, each by more than any stated margin, and it's otherwise too close to tell if one is within that margin. Signs are counted likewise. A percentage is null where the mean size is within the margin. Agreement between methods doesn't show that they're right.", "quantities": [{"quantity": "the threshold at 0 K of dissociative attachment, with the electron on what is lost, in eV", "methods_and_checks": ["A threshold is the least energy that an electron has to bring for the parts at rest, with no barrier or resonance calculated, and a negative one means that the step gives out energy. Single points in PySCF, in a triple-zeta basis with diffuse functions (quadruple zeta for CCSD(T)), on ωB97X-D3(BJ) structures, with a shared spin–orbit shift and, unless the value is vertical, zero-point energy. A member may never have been made. Each ion has the lowest form that any start reached. Other isomers weren't searched for, and may lie lower. Thresholds of attachment aren't checked against measurements."], "members": [{"member": "e⁻ + GaH2Br → GaHBr + H⁻ (X = H)", "ωB97M-V": 2.51, "PBE0-D3(BJ)": 2.56, "r²SCAN-D4": 2.49, "B2GP-PLYP-D3(BJ)": 2.7, "CCSD(T)": 2.6}, {"member": "e⁻ + GaMe2Br → GaMeBr + CH3⁻ (X = Me)", "ωB97M-V": 3.12, "PBE0-D3(BJ)": 3.14, "r²SCAN-D4": 3.04, "B2GP-PLYP-D3(BJ)": 3.17, "CCSD(T)": 3.15}, {"member": "e⁻ + GaF2Br → GaFBr + F⁻ (X = F)", "ωB97M-V": 1.74, "PBE0-D3(BJ)": 1.72, "r²SCAN-D4": 1.76, "B2GP-PLYP-D3(BJ)": 1.77, "CCSD(T)": 1.9}, {"member": "e⁻ + GaCl2Br → GaClBr + Cl⁻ (X = Cl)", "ωB97M-V": 0.48, "PBE0-D3(BJ)": 0.49, "r²SCAN-D4": 0.46, "B2GP-PLYP-D3(BJ)": 0.54, "CCSD(T)": 0.6}], "agreement": {"margin": 0.05, "all methods": {"on_each_member's_sign": {"agree": 4, "disagree": 0}, "on_each_pair's_order": {"agree": 6, "disagree": 0}}, "PBE0-D3(BJ) against ωB97M-V": {"on_each_member's_sign": {"agree": 4, "disagree": 0}, "on_each_pair's_order": {"agree": 6, "disagree": 0}, "mean_difference": 0.015, "mean_absolute_difference_as_percent_of_the_mean_size": 1.3, "mean_absolute_difference_in_changes_between_members_as_percent_of_their_mean_size": 2.5}, "r²SCAN-D4 against ωB97M-V": {"on_each_member's_sign": {"agree": 4, "disagree": 0}, "on_each_pair's_order": {"agree": 6, "disagree": 0}, "mean_difference": -0.025, "mean_absolute_difference_as_percent_of_the_mean_size": 1.8, "mean_absolute_difference_in_changes_between_members_as_percent_of_their_mean_size": 3.5}, "B2GP-PLYP-D3(BJ) against ωB97M-V": {"on_each_member's_sign": {"agree": 4, "disagree": 0}, "on_each_pair's_order": {"agree": 6, "disagree": 0}, "mean_difference": 0.0825, "mean_absolute_difference_as_percent_of_the_mean_size": 4.2, "mean_absolute_difference_in_changes_between_members_as_percent_of_their_mean_size": 5.6}, "CCSD(T) against ωB97M-V": {"on_each_member's_sign": {"agree": 4, "disagree": 0}, "on_each_pair's_order": {"agree": 6, "disagree": 0}, "mean_difference": 0.1, "mean_absolute_difference_as_percent_of_the_mean_size": 5.1, "mean_absolute_difference_in_changes_between_members_as_percent_of_their_mean_size": 4.8}}}, {"quantity": "the threshold at 0 K of dissociative ionisation, in eV", "methods_and_checks": ["A threshold is the least energy that an electron has to bring for the parts at rest, with no barrier or resonance calculated, and a negative one means that the step gives out energy. Single points in PySCF, in a triple-zeta basis with diffuse functions (quadruple zeta for CCSD(T)), on ωB97X-D3(BJ) structures, with a shared spin–orbit shift and, unless the value is vertical, zero-point energy. A member may never have been made. Each ion has the lowest form that any start reached. Other isomers weren't searched for, and may lie lower. The check that follows covers only the members that are marked as within it. On 16 measured thresholds of dissociative ionisation (of halomethanes, three hydrides and three carbonyls), ωB97M-V is off by a mean of 0.25 eV (2.1%), which passes the limit of 3% that was set beforehand, as do its trends."], "members": [{"member": "e⁻ + GaH2Br → GaHBr⁺ + H + 2 e⁻ (X = H)", "ωB97M-V": 10.65, "PBE0-D3(BJ)": 10.57, "r²SCAN-D4": 10.69, "B2GP-PLYP-D3(BJ)": 10.56, "CCSD(T)": 10.71}, {"member": "e⁻ + GaMe2Br → GaMeBr⁺ + CH3 + 2 e⁻ (X = Me)", "ωB97M-V": 10.02, "PBE0-D3(BJ)": 9.94, "r²SCAN-D4": 9.88, "B2GP-PLYP-D3(BJ)": 9.94, "CCSD(T)": 10.08}, {"member": "e⁻ + GaF2Br → GaFBr⁺ + F + 2 e⁻ (X = F)", "ωB97M-V": 13.51, "PBE0-D3(BJ)": 13.41, "r²SCAN-D4": 13.6, "B2GP-PLYP-D3(BJ)": 13.52, "CCSD(T)": 13.64}, {"member": "e⁻ + GaCl2Br → GaClBr⁺ + Cl + 2 e⁻ (X = Cl)", "ωB97M-V": 12.04, "PBE0-D3(BJ)": 12.02, "r²SCAN-D4": 12.13, "B2GP-PLYP-D3(BJ)": 11.99, "CCSD(T)": 12.07}], "agreement": {"margin": 0.05, "all methods": {"on_each_member's_sign": {"agree": 4, "disagree": 0}, "on_each_pair's_order": {"agree": 6, "disagree": 0}}, "PBE0-D3(BJ) against ωB97M-V": {"on_each_member's_sign": {"agree": 4, "disagree": 0}, "on_each_pair's_order": {"agree": 6, "disagree": 0}, "mean_difference": -0.07, "mean_absolute_difference_as_percent_of_the_mean_size": 0.6, "mean_absolute_difference_in_changes_between_members_as_percent_of_their_mean_size": 2.0}, "r²SCAN-D4 against ωB97M-V": {"on_each_member's_sign": {"agree": 4, "disagree": 0}, "on_each_pair's_order": {"agree": 6, "disagree": 0}, "mean_difference": 0.02, "mean_absolute_difference_as_percent_of_the_mean_size": 0.8, "mean_absolute_difference_in_changes_between_members_as_percent_of_their_mean_size": 6.2}, "B2GP-PLYP-D3(BJ) against ωB97M-V": {"on_each_member's_sign": {"agree": 4, "disagree": 0}, "on_each_pair's_order": {"agree": 6, "disagree": 0}, "mean_difference": -0.0525, "mean_absolute_difference_as_percent_of_the_mean_size": 0.5, "mean_absolute_difference_in_changes_between_members_as_percent_of_their_mean_size": 2.8}, "CCSD(T) against ωB97M-V": {"on_each_member's_sign": {"agree": 4, "disagree": 0}, "on_each_pair's_order": {"agree": 6, "disagree": 0}, "mean_difference": 0.07, "mean_absolute_difference_as_percent_of_the_mean_size": 0.6, "mean_absolute_difference_in_changes_between_members_as_percent_of_their_mean_size": 2.5}}}, {"quantity": "the threshold at 0 K of dissociative attachment, with the electron on what remains, in eV", "methods_and_checks": ["A threshold is the least energy that an electron has to bring for the parts at rest, with no barrier or resonance calculated, and a negative one means that the step gives out energy. Single points in PySCF, in a triple-zeta basis with diffuse functions (quadruple zeta for CCSD(T)), on ωB97X-D3(BJ) structures, with a shared spin–orbit shift and, unless the value is vertical, zero-point energy. A member may never have been made. Each ion has the lowest form that any start reached. Other isomers weren't searched for, and may lie lower. Thresholds of attachment aren't checked against measurements."], "members": [{"member": "e⁻ + GaH2Br → GaHBr⁻ + H (X = H)", "ωB97M-V": 1.19, "PBE0-D3(BJ)": 1.16, "r²SCAN-D4": 1.23, "B2GP-PLYP-D3(BJ)": 1.23, "CCSD(T)": 1.23}, {"member": "e⁻ + GaMe2Br → GaMeBr⁻ + CH3 (X = Me)", "ωB97M-V": 1.17, "PBE0-D3(BJ)": 1.2, "r²SCAN-D4": 1.07, "B2GP-PLYP-D3(BJ)": 1.2, "CCSD(T)": 1.18}, {"member": "e⁻ + GaF2Br → GaFBr⁻ + F (X = F)", "ωB97M-V": 2.0, "PBE0-D3(BJ)": 2.0, "r²SCAN-D4": 2.13, "B2GP-PLYP-D3(BJ)": 2.14, "CCSD(T)": 2.17}, {"member": "e⁻ + GaCl2Br → GaClBr⁻ + Cl (X = Cl)", "ωB97M-V": 0.93, "PBE0-D3(BJ)": 1.01, "r²SCAN-D4": 1.06, "B2GP-PLYP-D3(BJ)": 1.0, "CCSD(T)": 0.99}], "agreement": {"margin": 0.05, "all methods": {"on_each_member's_sign": {"agree": 4, "disagree": 0}, "on_each_pair's_order": {"agree": 4, "disagree": 0, "too_close_to_tell": 2}}, "PBE0-D3(BJ) against ωB97M-V": {"on_each_member's_sign": {"agree": 4, "disagree": 0}, "on_each_pair's_order": {"agree": 5, "disagree": 0, "too_close_to_tell": 1}, "mean_difference": 0.02, "mean_absolute_difference_as_percent_of_the_mean_size": 2.6, "mean_absolute_difference_in_changes_between_members_as_percent_of_their_mean_size": 11.1}, "r²SCAN-D4 against ωB97M-V": {"on_each_member's_sign": {"agree": 4, "disagree": 0}, "on_each_pair's_order": {"agree": 4, "disagree": 0, "too_close_to_tell": 2}, "mean_difference": 0.05, "mean_absolute_difference_as_percent_of_the_mean_size": 7.6, "mean_absolute_difference_in_changes_between_members_as_percent_of_their_mean_size": 24.1}, "B2GP-PLYP-D3(BJ) against ωB97M-V": {"on_each_member's_sign": {"agree": 4, "disagree": 0}, "on_each_pair's_order": {"agree": 5, "disagree": 0, "too_close_to_tell": 1}, "mean_difference": 0.07, "mean_absolute_difference_as_percent_of_the_mean_size": 5.3, "mean_absolute_difference_in_changes_between_members_as_percent_of_their_mean_size": 11.1}, "CCSD(T) against ωB97M-V": {"on_each_member's_sign": {"agree": 4, "disagree": 0}, "on_each_pair's_order": {"agree": 5, "disagree": 0, "too_close_to_tell": 1}, "mean_difference": 0.07, "mean_absolute_difference_as_percent_of_the_mean_size": 5.3, "mean_absolute_difference_in_changes_between_members_as_percent_of_their_mean_size": 15.5}}}]}